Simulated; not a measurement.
{"material": "amorphous SiO₂/largely crystalline HfO₂ with an oxide layer of 50% Ce and 50% Y", "family": "dipole layers between amorphous silica and largely crystalline hafnia", "design": {"dopant": "Y", "codopant": "Ce", "share": 50}, "added_cations_1e14_per_cm2": {"Ce": 3.63, "Y": 3.63}, "method": "Learned potentials made this structure. NEP89 quenched the two films, and PET-MAD relaxed them, and then, with every mass set to 25 u, melted the middle of the stack at 5000 K, held it at 3200 K for 4.5 ps, cooled it to 1400 K in 9 ps and then to 100 K, and relaxed it. r²SCAN at 500 eV (PAW, Γ point, dipole correction) then relaxed it for up to 12 steps, towards 0.12 eV/Å. Atoms tagged 0 stayed where the potentials put them, and those tagged 2 moved as one body. The undoped stacks' and crystalline oxides' values were calculated beforehand in the DFT code, with the same PAW files. A threshold shift is the vacuum step of a blank, which is the same stack with a layer of HfO₂, less this stack's.", "check_against_measurements": "This method missed its check: for six elements, differences between mean shifts were 0.32 V off, where 0.25 was allowed and predicting no change gives 0.44. That supports a large change's direction, and not its size. The other quantities are unchecked. No measured shift was compared for Ce. Measured with Y alone, in other stacks: −0.14 V for 0.1 nm of its oxide, and −0.22 V for 0.7 nm (Zheng et al., IEEE Transactions on Electron Devices, 2022).", "limits": "There is no silicon channel, gate metal or fixed charge, and the layer was put at the interface by hand. The potentials have no explicit long-range electrostatics. PET-MAD's energies favour large dipoles more than r²SCAN's do, so it probably exaggerates differences between layers. The slab's free faces can set its gap. The melt's height is fixed by an assumed volume for each oxide, which the added thickness mostly repeats.", "note": "This is one small glass. Its step scatters from glass to glass by 0.6 to 1.2 V, depending on the layer, so only the mean of many is a prediction. A state's shares are as the DFT code divides it among the atoms, and another division would give other shares.", "zero_of_the_shifts": "The blank only adds HfO₂ to HfO₂, which should shift nothing, yet its vacuum step lies 0.26 ± 0.05 V from that of the stack with no layer, for an unknown cause. So the zero of these shifts is unsure by about that much, and those from the blank were mostly more negative than the measured ones.", "threshold_shift_of_all_cells_V": {"mean": -0.413, "standard_error": 0.062, "cells": 125, "mean_from_the_stack_with_no_layer": -0.145}, "r2SCAN": {"vacuum_step_hafnia_less_silica_eV": -1.712, "slab_gap_eV": 1.527, "highest_filled_state_shares": {"O": 0.88, "Si": 0.02, "Hf": 0.0, "Y": 0.01, "Ce": 0.09}, "lowest_empty_state_shares": {"O": 0.04, "Si": 0.0, "Hf": 0.0, "Y": 0.0, "Ce": 0.95}, "threshold_shift_V": 0.541, "largest_force_left_eV_per_angstrom": 0.272, "dopants": {"Ce": {"effective_coordination_number": 5.11, "oxygen_bond_angstrom": 2.244, "share_of_its_oxygens_on_Si": 0.33, "share_of_its_oxygens_on_Hf": 0.61}, "Y": {"effective_coordination_number": 5.53, "oxygen_bond_angstrom": 2.258, "share_of_its_oxygens_on_Si": 0.3, "share_of_its_oxygens_on_Hf": 0.74}}, "Si_O_Si_bridges": 41, "oxygens_on_one_Si": 14, "O_O_bonds": 0}, "structure_from_the_learned_potentials": {"cell_angstrom": [10.5, 10.5, 29.0], "elements": "O O O O O Si Si O O O O O O O Si O O Si O O O Si Si Si Si O O Si O O O Si O Si O O O O O O O Si O O O Si O Si O O Si Si O O Si O Si O O Si Si O O O Si O Si O O Si O Si Hf Hf Hf Hf Hf O O O O Hf O O Hf O Hf Hf Hf O O O O Hf O Hf O O O O O O O O O O O O O O O Hf Hf O Hf O Hf O O O Hf O Hf O O O O Hf O Hf O Hf Hf Hf O O O O O O O O O Hf O O Y O O Y O Y Ce Ce Ce O Y O O O O O Ce O O O", "tags": "1110111100111110000111101000101100000110110110000100000100101100011000012121212121222121221112221112222122112112122122121111221111112122122122111111111111111111111111", "positions_angstrom": [[1.177, 6.409, 11.762], [2.675, 7.992, 10.497], [2.197, 4.663, 9.923], [6.349, 4.383, 5.64], [6.861, 8.775, 9.366], [1.335, 10.141, 17.586], [1.513, 4.841, 11.374], [4.407, 6.504, 13.484], [3.03, 7.819, 5.992], [0.044, 4.913, 8.371], [10.422, 0.349, 9.79], [8.876, 2.558, 12.247], [10.324, 5.662, 14.091], [5.58, 5.344, 11.366], [1.764, 7.935, 11.83], [4.617, 9.996, 6.161], [5.6, 1.878, 5.646], [1.66, 4.864, 8.427], [2.139, 3.711, 7.395], [5.032, 3.892, 13.499], [7.976, 7.501, 11.643], [9.094, 3.661, 11.083], [2.52, 9.092, 9.304], [7.954, 4.515, 5.904], [6.64, 5.044, 10.164], [3.749, 8.804, 8.341], [10.024, 2.492, 7.326], [2.183, 3.877, 5.774], [6.479, 3.504, 9.63], [4.959, 3.397, 7.72], [7.6, 10.064, 11.554], [10.105, 1.84, 13.067], [3.728, 3.622, 5.344], [8.817, 10.15, 6.04], [9.662, 0.844, 5.309], [1.021, 2.878, 5.178], [1.15, 9.013, 8.339], [6.771, 5.709, 13.952], [6.548, 6.226, 9.05], [2.187, 6.271, 7.832], [7.811, 0.549, 15.781], [5.489, 5.395, 12.991], [5.723, 0.973, 8.119], [9.355, 8.577, 9.799], [2.42, 0.004, 10.18], [6.803, 7.678, 8.191], [1.872, 5.429, 5.365], [10.202, 9.527, 8.823], [5.679, 7.827, 7.022], [0.783, 9.241, 11.74], [5.149, 3.364, 6.092], [10.038, 2.383, 5.698], [9.385, 9.998, 7.542], [8.171, 4.303, 7.52], [5.798, 0.552, 6.537], [4.465, 2.145, 10.292], [9.48, 3.697, 8.268], [8.848, 3.365, 5.158], [0.859, 1.402, 12.053], [4.233, 8.568, 6.827], [7.934, 8.76, 10.642], [9.16, 2.965, 9.642], [7.244, 10.468, 6.157], [8.555, 5.945, 5.388], [9.135, 7.288, 6.107], [5.1, 0.96, 13.792], [5.378, 2.429, 8.987], [8.223, 7.359, 7.466], [0.26, 7.228, 6.285], [1.817, 6.752, 6.32], [8.934, 8.699, 5.306], [0.986, 0.179, 10.979], [0.843, 1.269, 23.406], [4.785, 4.949, 19.776], [3.437, 3.02, 22.321], [9.949, 8.185, 19.629], [8.686, 6.519, 22.297], [3.96, 2.966, 20.098], [2.321, 4.768, 22.025], [8.439, 8.162, 18.206], [7.566, 4.77, 22.013], [3.944, 0.6, 15.637], [4.808, 3.024, 23.794], [7.25, 10.014, 23.831], [6.102, 1.268, 23.417], [9.242, 10.121, 20.06], [3.438, 6.521, 22.318], [7.745, 3.057, 18.218], [8.684, 10.019, 22.296], [1.994, 3.017, 23.842], [1.557, 7.3, 15.968], [0.2, 10.256, 16.339], [1.282, 1.022, 18.404], [6.103, 4.769, 23.414], [10.052, 3.019, 23.772], [0.847, 4.767, 23.408], [2.277, 7.953, 13.364], [9.327, 1.755, 17.764], [1.19, 4.598, 17.767], [4.847, 1.276, 21.835], [4.848, 8.27, 21.834], [7.251, 6.519, 23.828], [1.993, 6.52, 23.834], [3.552, 10.009, 20.223], [7.567, 8.269, 22.01], [10.094, 1.273, 21.816], [8.914, 4.831, 18.082], [5.828, 9.617, 19.172], [10.095, 8.273, 21.818], [6.74, 1.455, 18.868], [5.426, 9.693, 16.041], [6.104, 8.267, 23.412], [7.507, 6.326, 18.471], [7.251, 3.02, 23.83], [0.846, 8.27, 23.405], [0.826, 6.614, 19.231], [3.436, 10.022, 22.317], [4.807, 10.022, 23.789], [3.475, 6.459, 20.24], [1.992, 10.02, 23.838], [1.323, 9.017, 14.883], [8.888, 6.441, 20.158], [4.893, 0.976, 19.607], [4.085, 1.242, 17.854], [10.053, 6.52, 23.772], [4.807, 6.521, 23.794], [6.486, 4.433, 18.909], [4.458, 8.228, 19.624], [0.066, 4.192, 11.402], [2.338, 6.334, 17.58], [3.809, 4.74, 18.064], [10.424, 4.827, 19.454], [8.684, 3.02, 22.298], [10.199, 1.492, 19.718], [2.319, 1.272, 22.022], [10.095, 4.768, 21.82], [2.511, 0.11, 14.319], [2.322, 8.273, 22.024], [4.845, 4.774, 21.835], [8.867, 2.99, 20.104], [10.051, 10.025, 23.771], [7.566, 1.269, 22.019], [6.434, 6.388, 16.738], [9.599, 1.307, 15.754], [0.953, 3.087, 19.88], [3.624, 2.628, 15.763], [3.949, 2.367, 12.4], [3.838, 7.658, 17.842], [10.073, 8.463, 14.188], [2.058, 5.812, 14.189], [6.933, 3.158, 16.396], [2.543, 2.906, 18.251], [5.144, 4.131, 15.932], [5.322, 7.54, 15.378], [7.084, 10.429, 13.657], [0.029, 2.585, 14.448], [7.264, 10.063, 17.691], [9.374, 0.558, 13.752], [2.446, 4.199, 12.511], [2.596, 9.818, 16.668], [0.924, 8.986, 18.575], [7.021, 8.428, 14.252], [8.822, 6.83, 13.525], [5.967, 6.771, 19.662], [8.073, 4.9, 11.009], [3.54, 5.681, 15.809]]}, "structure_after_r2SCAN": {"cell_angstrom": [10.5, 10.5, 29.0], "elements": "O O O O O Si Si O O O O O O O Si O O Si O O O Si Si Si Si O O Si O O O Si O Si O O O O O O O Si O O O Si O Si O O Si Si O O Si O Si O O Si Si O O O Si O Si O O Si O Si Hf Hf Hf Hf Hf O O O O Hf O O Hf O Hf Hf Hf O O O O Hf O Hf O O O O O O O O O O O O O O O Hf Hf O Hf O Hf O O O Hf O Hf O O O O Hf O Hf O Hf Hf Hf O O O O O O O O O Hf O O Y O O Y O Y Ce Ce Ce O Y O O O O O Ce O O O", "tags": "1110111100111110000111101000101100000110110110000100000100101100011000012121212121222121221112221112222122112112122122121111221111112122122122111111111111111111111111", "positions_angstrom": [[1.238, 6.423, 11.745], [2.717, 8.001, 10.456], [2.189, 4.638, 9.918], [6.349, 4.383, 5.64], [6.867, 8.712, 9.414], [1.75, 9.938, 17.488], [1.491, 4.849, 11.354], [4.498, 6.54, 13.302], [3.03, 7.819, 5.992], [0.044, 4.913, 8.371], [10.414, 0.347, 9.777], [8.869, 2.628, 12.251], [10.543, 5.622, 14.085], [5.562, 5.34, 11.218], [1.822, 7.942, 11.786], [4.617, 9.996, 6.161], [5.6, 1.878, 5.646], [1.66, 4.864, 8.427], [2.139, 3.711, 7.395], [4.97, 3.89, 13.309], [8.101, 7.431, 11.673], [9.083, 3.689, 11.053], [2.52, 9.109, 9.284], [7.954, 4.515, 5.904], [6.64, 5.004, 10.052], [3.749, 8.804, 8.341], [10.024, 2.492, 7.326], [2.183, 3.877, 5.774], [6.508, 3.44, 9.592], [4.959, 3.397, 7.72], [7.544, 9.956, 11.595], [10.074, 1.81, 12.994], [3.728, 3.622, 5.344], [8.817, 10.15, 6.04], [9.662, 0.844, 5.309], [1.021, 2.878, 5.178], [1.15, 9.013, 8.339], [6.771, 5.534, 13.861], [6.536, 6.188, 8.959], [2.187, 6.271, 7.832], [8.056, 0.093, 15.821], [5.509, 5.369, 12.827], [5.723, 0.973, 8.119], [9.37, 8.569, 9.802], [2.426, 0.021, 10.158], [6.803, 7.678, 8.191], [1.872, 5.429, 5.365], [10.202, 9.527, 8.823], [5.679, 7.827, 7.022], [0.824, 9.237, 11.722], [5.149, 3.364, 6.092], [10.038, 2.383, 5.698], [9.385, 9.998, 7.542], [8.171, 4.303, 7.52], [5.798, 0.552, 6.537], [4.424, 2.138, 10.215], [9.48, 3.697, 8.268], [8.848, 3.365, 5.158], [0.844, 1.432, 11.978], [4.233, 8.568, 6.827], [7.963, 8.679, 10.672], [9.202, 2.945, 9.644], [7.244, 10.468, 6.157], [8.555, 5.945, 5.388], [9.135, 7.288, 6.107], [5.142, 1.106, 13.634], [5.38, 2.41, 8.952], [8.223, 7.359, 7.466], [0.26, 7.228, 6.285], [1.817, 6.752, 6.32], [8.934, 8.699, 5.306], [0.989, 0.177, 10.95], [1.274, 1.066, 23.087], [5.26, 4.765, 19.477], [3.868, 2.816, 22.002], [10.452, 7.936, 19.386], [9.116, 6.316, 21.979], [4.397, 2.776, 19.773], [2.752, 4.565, 21.707], [9.007, 7.892, 17.941], [7.997, 4.567, 21.695], [4.01, 0.59, 15.35], [5.239, 2.82, 23.476], [7.681, 9.81, 23.512], [6.533, 1.064, 23.099], [9.604, 9.935, 19.722], [3.869, 6.318, 22.0], [8.158, 2.892, 17.894], [9.114, 9.816, 21.978], [2.425, 2.814, 23.524], [1.91, 7.161, 15.903], [0.448, 9.92, 16.424], [1.724, 0.899, 18.144], [6.533, 4.566, 23.096], [10.483, 2.816, 23.454], [1.278, 4.563, 23.089], [2.449, 7.956, 13.268], [9.682, 1.503, 17.547], [1.643, 4.465, 17.5], [5.278, 1.072, 21.517], [5.279, 8.066, 21.516], [7.682, 6.316, 23.51], [2.424, 6.316, 23.516], [4.037, 9.812, 19.907], [7.998, 8.065, 21.692], [10.525, 1.069, 21.498], [9.359, 4.621, 17.741], [6.304, 9.46, 18.782], [10.526, 8.07, 21.499], [7.175, 1.369, 18.744], [5.313, 9.527, 15.174], [6.535, 8.063, 23.094], [7.96, 6.124, 18.136], [7.681, 2.817, 23.512], [1.277, 8.067, 23.087], [1.276, 6.419, 18.996], [3.866, 9.819, 21.999], [5.237, 9.819, 23.471], [3.915, 6.288, 19.87], [2.423, 9.817, 23.52], [1.538, 8.875, 14.83], [9.35, 6.197, 19.872], [5.312, 0.822, 19.26], [4.506, 1.071, 17.507], [10.484, 6.317, 23.454], [5.238, 6.318, 23.476], [6.984, 4.257, 18.694], [4.98, 8.06, 19.305], [0.011, 4.302, 11.394], [2.814, 6.167, 17.436], [4.307, 4.569, 17.764], [10.831, 4.634, 19.16], [9.115, 2.817, 21.979], [10.677, 1.365, 19.452], [2.75, 1.068, 21.704], [10.526, 4.564, 21.501], [2.394, 0.194, 14.247], [2.753, 8.07, 21.706], [5.276, 4.571, 21.516], [9.337, 2.842, 19.794], [10.482, 9.822, 23.453], [7.997, 1.065, 21.701], [6.835, 6.148, 16.494], [9.83, 0.865, 15.56], [1.403, 2.939, 19.596], [3.78, 2.636, 15.644], [3.869, 2.333, 12.255], [4.38, 7.516, 17.492], [10.255, 8.421, 14.226], [2.291, 5.747, 14.101], [7.27, 2.913, 16.114], [2.984, 2.77, 17.914], [5.508, 3.971, 15.607], [5.488, 7.394, 15.255], [7.028, 10.24, 13.69], [0.076, 2.387, 14.425], [8.144, 9.956, 17.928], [9.315, 0.478, 13.549], [2.411, 4.149, 12.464], [2.927, 9.632, 16.469], [1.539, 8.875, 18.637], [7.304, 8.219, 14.286], [8.986, 6.749, 13.573], [6.446, 6.595, 19.374], [8.05, 4.901, 10.913], [3.894, 5.573, 15.607]]}, "run_times": ["melt and quench of 2 cells with the learned potential PET-MAD, 64 runs (166 atoms): 2,122 to 6,489 s each on 4 vCPUs (AMD EPYC, Intel Xeon).", "r²SCAN relaxation, 128 runs (166 atoms): 437 to 18,633 s each on 16 vCPUs (AMD EPYC, Intel Xeon).", "HSE06 single point, 4 runs (166 atoms): 492 to 839 s each on 16 vCPUs (AMD EPYC)."]}